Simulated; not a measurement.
{"formula": "Zn3P2S8", "space_group": "P-4n2", "property": "Pockels effect", "method": {"name": "r²SCAN perturbation theory for χ⁽²⁾, the Raman tensors, the Born charges and the vibrations at Γ, in a clamped cell at 0 K and at low optical frequency", "program": "The DFT code, with our own scripts for combining those by Veithen, Gonze and Ghosez's formula", "known_error": "In our tests on ten bulk crystals with gaps over 1.5 eV in r²SCAN, a main entry was typically 16% from the measured one and 0.6 to 1.3 times it, but three or four times off against films of AlN and GaN, and other entries were rougher."}, "notes": ["r is in Voigt's notation, with x, y and z along a, b and c. Symmetry gives the entries that aren't listed, and all change sign in the inverted crystal.", "Each largest value is over all polarisations of the light and directions of the field. The field's sense, which isn't given, is the one that makes r positive, and its parts' signs follow that.", "A field E changes the refractive index n by −n³rE/2.", "The remaining notes are on the crystal's structure and ground state.", "The gap in r²SCAN is typically 20 to 30% too narrow, by our tests."], "structure": {"cell": {"a": 7.833, "c": 9.096}, "sites": [["Zn", "2a", 0, 0, 0], ["Zn", "4h", 0, 0.5, 0.0154], ["P", "4f", 0.2423, 0.2577, 0.25], ["S", "8i", 0.0235, 0.7485, 0.8622], ["S", "8i", 0.0312, 0.237, 0.3749]], "relaxed_in": "r²SCAN", "starting_structure": "a measured one from the Crystallography Open Database"}, "values": {"largest_r_pm_per_V": 3.83, "largest_n3r_pm_per_V": 45.6, "largest_n3r_over_the_permittivity_along_the_field_pm_per_V": 5.48, "of_the_largest_r": {"light_polarised": "at θ = 55° from z and φ = 0° from x", "field": "at θ = 54° from z and φ = 0° from x", "electrons_part_pm_per_V": 2.77, "ions_part_pm_per_V": 1.06, "clamped_permittivity_along_the_field": 8.44, "vibrations_that_give_most": [{"frequency_cm-1": 97, "part_pm_per_V": 0.36, "kinetic_energy": "53% on S and 44% on Zn"}, {"frequency_cm-1": 90, "part_pm_per_V": 0.32, "kinetic_energy": "59% on S and 40% on Zn"}, {"frequency_cm-1": 93, "part_pm_per_V": 0.28, "kinetic_energy": "60% on Zn and 35% on S"}]}, "of_the_largest_n3r_over_the_permittivity": {"light_polarised": "at θ = 51° from z and φ = 0° from x", "field": "at θ = 64° from z and φ = 0° from x", "refractive_index": 2.285, "r_pm_per_V": 3.79, "electrons_part_pm_per_V": 2.73, "ions_part_pm_per_V": 1.06, "clamped_permittivity_along_the_field": 8.25, "vibrations_that_give_most": [{"frequency_cm-1": 97, "part_pm_per_V": 0.41, "kinetic_energy": "53% on S and 44% on Zn"}, {"frequency_cm-1": 93, "part_pm_per_V": 0.33, "kinetic_energy": "60% on Zn and 35% on S"}]}, "r_pm_per_V": {"r13": -3.35, "r51": -3.3}, "electrons_parts_pm_per_V": {"r13": -2.45, "r51": -2.37}, "ions_parts_pm_per_V": {"r13": -0.9, "r51": -0.93}, "refractive_indices_for_light_polarised": {"across c": 2.27, "along c": 2.309}}, "ground_state": {"method": "r²SCAN", "program": "dft", "energy_above_hull_meV_per_atom": 0, "magnetic_order": "none"}, "notes_on_the_results": {"notes": ["The electrons' response keeps r²SCAN's own gap, which is about 2.7 eV on its k-mesh, though a mesh can miss the band edges. The cell is clamped, as above its acoustic resonances, so the part that a piezoelectric strain adds is left out.", "The product n³r is largest for about the same light and field as r."]}, "run_times": {"this_property": ["r²SCAN DFPT Raman tensors and χ⁽²⁾ with their ground state (26 atoms, 3×3×3 k-mesh, further k-points of its own for the field's response): 2.9 min on 16 vCPUs (AMD EPYC).", "r²SCAN DFPT Γ-point phonons, permittivity and Born charges with their ground state (26 atoms, 36 k-points, further k-points of its own for the field's response): 1.7 min on 16 vCPUs (AMD EPYC).", "Together these used 75 vCPU-minutes."]}}